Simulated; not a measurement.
{"formula": "NbNi15Si4", "space_group": "P4/mmm", "property": "electric field gradients and quadrupole couplings", "method": {"name": "r²SCAN", "program": "our DFT code", "known_error": "In our tests on 74 crystals, 83 quadrupole couplings of various elements lay typically 10% from the measured ones, and within 25% four times in five, though small ones can be far off."}, "notes": ["The gradients are for atoms at rest. Vzz is the tensor's principal value of largest size. A coupling is the size of eQVzz/h, for the isotope's tabulated quadrupole moment Q (Stone, IAEA, INDC(NDS)-0833, 2021). A site's number counts its element's sites in the structure's order."], "caution": "Some of these results are doubtful; see the notes after them.", "structure": {"cell": {"a": 3.511, "c": 17.42}, "sites": [["Nb", "1a", 0, 0, 0], ["Ni", "1c", 0.5, 0.5, 0], ["Ni", "2e", 0, 0.5, 0.5], ["Ni", "2h", 0.5, 0.5, 0.2049], ["Ni", "2h", 0.5, 0.5, 0.4014], ["Ni", "4i", 0, 0.5, 0.1067], ["Ni", "4i", 0, 0.5, 0.3032], ["Si", "2g", 0, 0, 0.2078], ["Si", "2g", 0, 0, 0.4027]], "relaxed_in": "r²SCAN", "starting_structure": "a guess, made by putting other elements into a known structure and scaling its cell"}, "values": {"sites": {"Nb": {"Vzz_1e21_V_per_m2": 2.64, "asymmetry": 0.0, "Vzz_axis": "along c", "isotope": "93Nb", "quadrupole_coupling_size_MHz": 20.4, "highest_NQR_line_MHz": 3.41}, "Ni1": {"Vzz_1e21_V_per_m2": -4.06, "asymmetry": 0.0, "isotope": "61Ni", "quadrupole_coupling_size_MHz": 15.9, "highest_NQR_line_MHz": 7.95}, "Ni2": {"Vzz_1e21_V_per_m2": -5.19, "asymmetry": 0.14, "isotope": "61Ni", "quadrupole_coupling_size_MHz": 20.3, "highest_NQR_line_MHz": 10.2}, "Ni3": {"Vzz_1e21_V_per_m2": -4.79, "asymmetry": 0.0, "isotope": "61Ni", "quadrupole_coupling_size_MHz": 18.8, "highest_NQR_line_MHz": 9.39}, "Ni4": {"Vzz_1e21_V_per_m2": -5.48, "asymmetry": 0.0, "isotope": "61Ni", "quadrupole_coupling_size_MHz": 21.5, "highest_NQR_line_MHz": 10.7}, "Ni5": {"Vzz_1e21_V_per_m2": -4.24, "asymmetry": 0.02, "isotope": "61Ni", "quadrupole_coupling_size_MHz": 16.6, "highest_NQR_line_MHz": 8.31}, "Ni6": {"Vzz_1e21_V_per_m2": -5.1, "asymmetry": 0.11, "isotope": "61Ni", "quadrupole_coupling_size_MHz": 20.0, "highest_NQR_line_MHz": 10.0}, "Si1": {"Vzz_1e21_V_per_m2": 0.14, "asymmetry": 0.0}, "Si2": {"Vzz_1e21_V_per_m2": 0.01}}}, "ground_state": {"method": "r²SCAN", "program": "our DFT code", "energy_above_hull_meV_per_atom": 12, "magnetic_order": "none"}, "notes_on_the_results": {"notes": ["By Löwdin's projections, Nb's d orbitals hold 4.46 electrons, and dxy + dx²−y² − (dxz + dyz)/2 − dz² is +0.13, with z along the axis of Vzz. These counts move charge from anions to cations, so they compare only between sites with like neighbours, and to about 0.03 electron. A positive imbalance makes Vzz more positive, but uneven p orbitals, which aren't counted, often outweigh it.", "The gradient at Ni1, Ni2, Ni3, Ni4, Ni5 and Ni6 is less sure than the known error says. In our repeats of gradients over 0.3 × 10²¹ V/m² that passed our other checks, our DFT code's and VASP's sizes differed by over a quarter at 17 of 48 sites of Ni and 12 of 44 of Ir, against 4% of all others.", "At Ni1, Ni2, Ni3, Ni4, Ni5, Ni6, Si1 and Si2, a coarser mesh of k-points may change the gradient by up to a quarter, or by 0.04 × 10²¹ V/m² where it is small.", "At Si2 the asymmetry comes out as 0.00. Only Vzz is given as a value, and it shows only that the gradient is near zero, since in a metal so small a one may be mostly the k-mesh's noise."]}, "run_times": {"this_property": ["Our DFT code, r²SCAN single point with electric field gradients (20 atoms, 900 k-points): 31 s on 16 vCPUs (Intel Xeon).", "Our DFT code, r²SCAN single point with electric field gradients (20 atoms, 392 k-points): 2.3 min on 4 vCPUs (Intel Xeon).", "Our DFT code, r²SCAN single point (20 atoms, 1,024 k-points): 49 s on 16 vCPUs (Intel Xeon).", "Together these used 30 vCPU-minutes."]}}